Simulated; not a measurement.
{"fragment": "Ru(cyclo[CCHCHCHCHCH])", "formula": "RuC6H5", "face": "RuAl(100)", "about": "Part of a network of reactions for the thermal atomic layer deposition of RuAl on itself. The slab was cut from the crystal at rev-vdW-DF2's lattice (a = 2.993 Å), and is 8.8 Å thick, with its lowest 57% of atoms held and Al outermost. In rev-vdW-DF2 it had the lowest surface energy of 8 endings of 5 low-index faces that aren't polar, each in its smallest cell, at chemical potentials midway between those of the film's equilibria with its two neighbouring solids. In rev-vdW-DF2's tests of this slab with Cl, CO and an adatom, a finer k-mesh than the energies' moved an energy of adsorption by up to 0.02 eV (0.9%), a wider cell (where the site was the same) by 0.02 eV (0.9%), and more held layers by 0.02 eV (1.2%), where the percentages are of those energies' mean size.", "method": "Plane-wave PAW DFT. rev-vdW-DF2 made the structures and vibrations, from starts that learned potentials proposed, and r²SCAN+rVV10, optB88-vdW and RPBE are single points on those structures. optB88-vdW is close kin to rev-vdW-DF2, so their agreement shows little, and RPBE has no dispersion, so it binds large fragments too weakly. A star marks what is adsorbed. Each fragment is alone in its cell on a clean face, where a film that grows is crowded and rough. Energies are electronic, with no zero-point energy unless they say so. The slab is Al48Ru36, with its lowest 48 atoms held, in a cell of 1.07 nm² by 30 Å, with a dipole correction. Its k-mesh is 2×2 shifted for structures and 3×3 for energies, which are extrapolated from a Gaussian smearing of 0.2 eV. Each energy had a search for lower electronic states. rev-vdW-DF2's also tested for a magnet, and the other methods have spin only where it found one. Free molecules and solids were relaxed in rev-vdW-DF2 too, in cells and meshes of their own, and each method has one cutoff for them and the slab. Atoms count as bonded within 1.22 times the sum of their covalent radii plus 0.1 Å, and hollows of different stacking aren't told apart. Wavenumbers are with the slab held still, so by the reduced mass the stretch of a bond to one of its atoms is too low, by up to about half where that atom is much the lighter.", "search": "The learned potential PET-MAD relaxed 112 starts, which were made by docking it at random sites. It then tried 96 changes to the lowest. Another learned potential relaxed 144 more starts. DFT relaxed 5 of the proposed structures.", "known_errors": ["Against 9 binding energies of H, O and small molecules on Ru, Rh and Ir, derived from measurements, the mean absolute error was 0.33 eV (29% of the mean size) in rev-vdW-DF2, 0.49 (43%) in r²SCAN+rVV10, 0.33 (29%) in optB88-vdW and 0.29 (25%) in RPBE. In rev-vdW-DF2, all of them were too strong. RPBE's error is mostly that of NH₃ and two alkanes, which it binds too weakly or not at all. In rev-vdW-DF2, 7 differences between them of over 0.2 eV (0.61 on average) were 25% off, and 100% had the right sign. So rev-vdW-DF2 missed our pass mark (0.2 eV and 25%, with differences under 50% off and 85% right in sign). Trends between faces are barely tested. No measured case had a halogen, a precursor or a large ligand, or was on Mo or a compound.", "In all 26 whole reactions that were checked against tabulated enthalpies (of metal halides, carbonyls and RuO₄), all four methods put the way from the gaseous precursor to the film too far uphill, by a mean 1.6 to 1.9 eV a molecule (47% to 57% of the mean size). Their spread doesn't show this error, and how it's shared among the steps is unknown.", "A random 75 early fragments were searched again, about three times as hard and from another seed. In rev-vdW-DF2 that found a state over 0.1 eV lower (3% of a mean formation energy) in 6 of them, by at most 0.8 eV. The larger ones among them had had about 50 to 65 starts on PET-MAD, where later ones have 112."], "first_starts_that_became_something_else_on_PET-MAD": {"Ru(cyclo[CCCHCHCHCH])* + H*": 1}, "formation_energy_eV": {"reaction": "Ru(solid) + 6 CH4(g) → Ru(cyclo[CCHCHCHCHCH])* + 9.5 H2(g)", "rev-vdW-DF2": 6.8, "r²SCAN+rVV10": 7.84, "optB88-vdW": 6.68, "RPBE": 8.05, "range": "1.37 eV, 19% of their mean size (1.16 eV without RPBE)", "signs": "agree"}, "in_rev-vdW-DF2": {"bonded": "Ru to 4 Al and 1 Ru; C to 1 Al", "bonds_to_the_slab_Å": {"Ru1–Al(s)": [2.46, 2.55, 2.56, 2.75], "Ru1–Ru(s)": [2.99], "C2–Al(s)": [2.04]}, "own_bonds_Å": {"Ru1–C2": 2.2, "Ru1–C3": 2.23, "C2–C3": 1.44, "Ru1–C5": 2.29, "C3–C5": 1.43, "Ru1–C7": 2.29, "C5–C7": 1.42, "Ru1–C9": 2.29, "C7–C9": 1.42, "Ru1–C11": 2.23, "C2–C11": 1.44, "C9–C11": 1.43}, "bader_charge_e": -2.08, "bader_charges_e": {"Ru1": -1.13, "C2": -0.62, "C3": -0.11, "C5": -0.09, "C7": -0.08, "C9": -0.08, "C11": -0.11}, "work_function_eV": {"clean": 3.36, "with_it": 3.54}, "d_band_centre_of_the_bonded_atoms_when_clean_eV": -1.24, "largest_move_of_a_slab_atom_Å": 0.27, "poses_and_their_eV_above_it_on_the_structures_mesh": [["Ru to 4 Al and 1 Ru; C to 1 Al", 0.0], ["Ru to 4 Al and 1 Ru; C to 1 Al", 0.52], ["Ru to 4 Al and 1 Ru", 0.6], ["Ru to 4 Al and 1 Ru", 0.63], ["Ru to 4 Al and 1 Ru", 0.69]], "structure_Å": "Ru1 0.00 0.00 1.66; C2 -0.39 2.07 2.29; C3 -1.46 1.25 2.79; H4 -2.49 1.48 2.50; C5 -1.24 0.08 3.58; H6 -2.08 -0.55 3.88; C7 0.08 -0.30 3.93; H8 0.27 -1.21 4.50; C9 1.16 0.54 3.56; H10 2.18 0.28 3.83; C11 0.92 1.70 2.77; H12 1.78 2.30 2.45; Ru(s) -0.04 0.22 -1.33; Al(s) -0.46 2.33 0.26; Al(s) 1.97 0.56 0.11; Al(s) -2.02 -0.23 0.11; Al(s) 0.40 -1.90 0.15"}, "run_times": ["a search for a fragment's poses with the learned potential PET-MAD (96 atoms): 1,000 s on 16 vCPUs (AMD EPYC).", "relaxations with a learned potential, and not DFT (96 atoms): 22 s on one shared H100.", "rev-vdW-DF2 relaxation of a slab, 6 runs (84 to 96 atoms): 28 to 399 s each on 16 vCPUs (AMD EPYC).", "rev-vdW-DF2 single point on a slab, with a search for lower electronic states, 3 runs (84 to 96 atoms): 17 to 359 s each on 16 vCPUs (AMD EPYC).", "r²SCAN+rVV10 single point on a slab, with a search for lower electronic states, 2 runs (84 to 96 atoms): 123 to 189 s each on 16 vCPUs (AMD EPYC).", "optB88-vdW single point on a slab, with a search for lower electronic states, 2 runs (84 to 96 atoms): 52 to 59 s each on 16 vCPUs (AMD EPYC).", "RPBE single point on a slab, with a search for lower electronic states, 2 runs (84 to 96 atoms): 26 to 63 s each on 16 vCPUs (AMD EPYC).", "rev-vdW-DF2 force constants of an adsorbate by finite differences in the DFT code, 2 runs (96 atoms): 767 to 773 s each on 16 vCPUs (AMD EPYC)."]}